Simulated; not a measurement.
{"material": "amorphous SiO₂/largely crystalline HfO₂ with an oxide layer of 50% La and 50% Lu, at 10.9×10¹⁴ cations/cm²", "family": "thinner and thicker dipole layers between amorphous silica and largely crystalline hafnia", "design": {"dopant": "La", "codopant": "Lu", "share": 50, "cations": 12}, "added_cations_1e14_per_cm2": {"La": 5.44, "Lu": 5.44}, "method": "Learned potentials made this structure. NEP89 quenched the two films, and PET-MAD relaxed them, and then, with every mass set to 25 u, melted the middle of the stack at 5000 K, held it at 3200 K for 4.5 ps, cooled it to 1400 K in 9 ps and then to 100 K, and relaxed it. r²SCAN at 500 eV (PAW, Γ point, dipole correction) then relaxed it for up to 12 steps, towards 0.12 eV/Å. Atoms tagged 0 stayed where the potentials put them, and those tagged 2 moved as one body. The undoped stacks' and crystalline oxides' values were calculated beforehand in the DFT code, with the same PAW files. A threshold shift is the vacuum step of a blank, which is the same stack with a layer of HfO₂, less this stack's. The blank's layer has as many cations as this one. What HSE06 adds to the blank is taken from a blank with eight. No cell was tested for whether bonds still join the silica to the hafnia.", "check_against_measurements": "At this dose the method failed its check. With La, Al and Y, mean shifts from the blank were 0.37 V off, where predicting no shift gives 0.29, though the three came out in the measured order. From the stack with no layer, which wasn't the check's zero, they were 0.20 V off. The measured values were interpolated or scaled from other doses, and the other elements and quantities are unchecked at this one. Measured with La alone, in other stacks: −55 mV for each 10¹⁴/cm² (Suarez-Segovia et al., IEEE Electron Device Letters), and −0.35 V from a cap of unknown dose (Sato et al., VLSI Symposium 2008). No measured shift was compared for Lu.", "limits": "There is no silicon channel, gate metal or fixed charge, and the layer was put at the interface by hand. The potentials have no explicit long-range electrostatics. PET-MAD's energies favour large dipoles more than r²SCAN's do, so it probably exaggerates differences between layers. The slab's free faces can set its gap. The melt's height is fixed by an assumed volume for each oxide, which the added thickness mostly repeats.", "note": "This is one small glass. Its step scatters from glass to glass by 0.6 to 1.2 V, depending on the layer, so only the mean of many is a prediction. A state's shares are as the DFT code divides it among the atoms, and another division would give other shares.", "zero_of_the_shifts": "The blank only adds HfO₂ to HfO₂, which should shift nothing, yet its vacuum step lies 0.41 ± 0.05 V from that of the stack with no layer, for an unknown cause. So the zero of these shifts is unsure by about that much, and those from the blank were mostly more negative than the measured ones.", "threshold_shift_of_all_cells_V": {"mean": -0.626, "standard_error": 0.07, "cells": 127, "mean_from_the_stack_with_no_layer": -0.213}, "r2SCAN": {"vacuum_step_hafnia_less_silica_eV": -1.149, "slab_gap_eV": 4.091, "highest_filled_state_shares": {"O": 0.95, "Si": 0.0, "Hf": 0.04, "La": 0.0, "Lu": 0.01}, "lowest_empty_state_shares": {"O": 0.56, "Si": 0.41, "Hf": 0.0, "La": 0.01, "Lu": 0.02}, "threshold_shift_V": -0.922, "largest_force_left_eV_per_angstrom": 0.563, "dopants": {"La": {"effective_coordination_number": 5.55, "oxygen_bond_angstrom": 2.453, "share_of_its_oxygens_on_Si": 0.21, "share_of_its_oxygens_on_Hf": 0.62}, "Lu": {"effective_coordination_number": 4.83, "oxygen_bond_angstrom": 2.172, "share_of_its_oxygens_on_Si": 0.52, "share_of_its_oxygens_on_Hf": 0.36}}, "Si_O_Si_bridges": 41, "oxygens_on_one_Si": 13, "O_O_bonds": 0}, "structure_from_the_learned_potentials": {"cell_angstrom": [10.5, 10.5, 31.0], "elements": "O O O Si O O Si Si O O O O O O Si O O Si Si O O O Si O O Si Si Si Si O O O Si Si O O O O O O O O O Si O Si O O O O O O Si Si Si O Si O Si O Si O O Si O Si Si O O O O O O O Hf Hf O O O Hf O O O Hf O Hf Hf O O O O Hf O Hf O O Hf O Hf O Hf O O Hf O Hf O O O O O O Hf O O O O Hf Hf Hf O O O O O Hf O Hf O O O Hf Hf Hf O O Hf O Hf O O O O O O O O La Lu Lu O O La Lu Lu Lu O O O O O O La O Lu La O La La O O O O O", "tags": "010101000100110001111001111100000010100001110011001100111000000011110011212111122111122221111111211112222122122221112211222111121211211221221121111111111111111111111111111111", "positions_angstrom": [[1.491, 1.993, 8.89], [3.0, 3.523, 10.736], [9.067, 2.102, 5.384], [2.344, 6.785, 11.718], [9.126, 8.83, 7.542], [5.261, 3.93, 12.248], [10.117, 4.784, 8.266], [3.852, 3.66, 6.553], [1.049, 8.034, 7.609], [4.062, 9.927, 13.193], [8.272, 7.332, 5.542], [5.706, 0.946, 8.111], [7.308, 2.192, 9.712], [0.349, 10.164, 8.931], [5.2, 6.271, 7.168], [8.322, 10.027, 5.347], [3.523, 3.583, 8.113], [0.889, 0.774, 9.945], [3.719, 4.216, 12.176], [3.6, 5.84, 12.132], [7.274, 9.995, 9.714], [2.605, 4.09, 5.641], [10.39, 8.672, 8.544], [1.987, 0.258, 10.955], [9.238, 6.084, 11.785], [9.905, 1.943, 12.218], [6.571, 8.912, 10.666], [10.305, 4.94, 11.397], [1.323, 4.971, 6.016], [8.034, 4.657, 5.738], [4.728, 7.453, 6.162], [4.507, 6.543, 8.615], [7.152, 0.854, 8.862], [3.943, 8.838, 6.458], [2.699, 7.544, 10.301], [4.949, 4.838, 6.464], [10.116, 4.561, 9.83], [9.481, 3.463, 7.562], [6.614, 1.457, 5.666], [8.233, 0.871, 7.643], [0.058, 4.29, 5.276], [6.486, 9.508, 12.199], [1.241, 5.621, 11.491], [3.919, 7.904, 9.296], [1.112, 4.947, 7.644], [1.286, 8.006, 5.996], [10.162, 1.547, 10.658], [5.236, 1.23, 11.529], [4.82, 10.1, 6.031], [6.773, 6.34, 7.429], [8.338, 1.707, 12.619], [10.058, 7.825, 9.896], [9.26, 3.594, 5.945], [5.319, 1.043, 6.521], [2.628, 3.04, 9.293], [1.887, 7.798, 12.877], [5.396, 0.202, 12.704], [9.29, 6.03, 7.627], [9.034, 8.709, 5.917], [0.013, 8.662, 5.268], [8.076, 6.075, 6.545], [2.578, 8.879, 5.608], [1.52, 6.485, 5.519], [8.101, 0.973, 6.02], [7.178, 8.728, 15.017], [2.549, 3.518, 15.014], [9.096, 7.628, 11.232], [9.386, 8.74, 12.347], [3.565, 8.89, 8.037], [4.25, 2.17, 6.125], [6.187, 0.667, 14.066], [7.543, 7.64, 10.725], [6.874, 5.424, 25.026], [0.538, 1.642, 19.72], [4.161, 5.662, 25.126], [4.615, 9.257, 21.481], [3.895, 2.895, 15.812], [9.733, 7.334, 16.398], [0.544, 10.362, 21.8], [4.278, 1.759, 25.165], [8.185, 0.31, 25.168], [5.658, 9.059, 19.553], [0.109, 7.182, 21.833], [9.553, 8.869, 21.472], [8.293, 3.062, 16.315], [6.943, 7.352, 24.339], [1.379, 3.618, 23.556], [5.24, 7.374, 25.558], [10.459, 3.542, 25.145], [8.196, 7.509, 20.832], [3.289, 9.524, 23.028], [0.982, 3.849, 19.663], [2.228, 3.418, 21.611], [1.542, 10.333, 19.901], [4.951, 3.847, 21.128], [6.021, 3.948, 17.85], [9.536, 9.132, 24.961], [2.137, 9.674, 15.106], [4.088, 5.731, 21.27], [8.299, 1.396, 22.804], [9.527, 1.679, 21.172], [8.002, 8.11, 25.732], [8.288, 6.235, 23.194], [9.152, 5.161, 24.719], [5.669, 2.008, 23.732], [3.682, 2.395, 20.453], [2.692, 2.168, 24.083], [4.872, 5.449, 23.311], [0.277, 8.762, 19.699], [2.307, 5.074, 24.562], [2.956, 0.051, 25.325], [8.461, 9.065, 23.25], [6.363, 3.93, 23.577], [7.766, 5.335, 19.599], [6.024, 0.155, 21.682], [2.78, 2.984, 18.823], [10.235, 6.821, 25.205], [4.151, 8.988, 24.795], [6.618, 7.194, 19.639], [6.58, 3.647, 19.801], [4.609, 3.709, 25.64], [5.469, 0.069, 25.285], [7.996, 3.349, 24.624], [7.37, 4.214, 21.885], [3.227, 0.53, 20.901], [9.075, 5.563, 21.37], [4.063, 7.512, 16.005], [9.363, 1.854, 24.502], [2.554, 5.329, 19.809], [0.184, 0.404, 25.112], [2.501, 6.616, 22.07], [8.34, 8.863, 16.57], [6.805, 0.169, 23.659], [1.449, 7.081, 20.081], [5.385, 1.902, 19.4], [2.855, 7.402, 25.021], [1.665, 0.272, 23.592], [7.696, 0.155, 17.549], [1.271, 6.879, 23.814], [5.776, 8.823, 23.392], [0.291, 1.946, 23.014], [10.495, 5.105, 23.14], [0.813, 8.848, 23.928], [8.021, 2.288, 19.818], [0.171, 0.891, 13.164], [2.912, 8.627, 20.224], [7.347, 7.513, 17.831], [1.564, 7.394, 15.616], [2.76, 0.838, 16.211], [8.431, 10.166, 13.619], [4.704, 10.452, 16.473], [1.434, 2.398, 15.445], [8.946, 5.358, 17.492], [1.839, 9.957, 12.927], [6.717, 2.643, 11.577], [6.899, 0.366, 19.572], [2.159, 10.457, 18.007], [0.095, 3.777, 17.884], [5.081, 8.565, 10.196], [10.425, 5.751, 19.657], [2.83, 3.577, 13.39], [9.42, 10.234, 15.514], [6.215, 2.025, 16.373], [10.157, 3.588, 12.278], [5.053, 9.033, 14.943], [3.878, 8.668, 17.996], [2.069, 7.157, 17.986], [9.896, 1.721, 16.876], [3.759, 4.923, 17.603], [4.989, 6.026, 19.319], [8.738, 10.399, 20.479], [5.299, 7.318, 21.416], [2.278, 5.0, 15.614], [9.942, 3.682, 21.02]]}, "structure_after_r2SCAN": {"cell_angstrom": [10.5, 10.5, 31.0], "elements": "O O O Si O O Si Si O O O O O O Si O O Si Si O O O Si O O Si Si Si Si O O O Si Si O O O O O O O O O Si O Si O O O O O O Si Si Si O Si O Si O Si O O Si O Si Si O O O O O O O Hf Hf O O O Hf O O O Hf O Hf Hf O O O O Hf O Hf O O Hf O Hf O Hf O O Hf O Hf O O O O O O Hf O O O O Hf Hf Hf O O O O O Hf O Hf O O O Hf Hf Hf O O Hf O Hf O O O O O O O O La Lu Lu O O La Lu Lu Lu O O O O O O La O Lu La O La La O O O O O", "tags": "010101000100110001111001111100000010100001110011001100111000000011110011212111122111122221111111211112222122122221112211222111121211211221221121111111111111111111111111111111", "positions_angstrom": [[1.491, 1.993, 8.89], [3.075, 3.519, 10.695], [9.067, 2.102, 5.384], [2.333, 6.739, 11.588], [9.126, 8.83, 7.542], [5.22, 3.93, 12.334], [10.117, 4.784, 8.266], [3.852, 3.66, 6.553], [1.049, 8.034, 7.609], [3.908, 9.971, 13.032], [8.272, 7.332, 5.542], [5.706, 0.946, 8.111], [7.329, 2.148, 9.752], [0.289, 10.185, 8.908], [5.2, 6.271, 7.168], [8.322, 10.027, 5.347], [3.523, 3.583, 8.113], [0.844, 0.797, 9.906], [3.694, 4.236, 12.121], [3.628, 5.863, 12.023], [7.313, 9.954, 9.656], [2.605, 4.09, 5.641], [10.39, 8.672, 8.544], [1.949, 0.25, 10.886], [9.449, 6.228, 11.926], [9.935, 2.047, 12.173], [6.605, 8.938, 10.667], [10.333, 4.997, 11.34], [1.323, 4.971, 6.016], [8.034, 4.657, 5.738], [4.728, 7.453, 6.162], [4.507, 6.543, 8.615], [7.152, 0.854, 8.862], [3.943, 8.838, 6.458], [2.707, 7.628, 10.268], [4.949, 4.838, 6.464], [9.91, 4.614, 9.826], [9.481, 3.463, 7.562], [6.614, 1.457, 5.666], [8.233, 0.871, 7.643], [0.058, 4.29, 5.276], [6.392, 9.623, 12.148], [1.322, 5.554, 11.15], [3.949, 7.917, 9.284], [1.112, 4.947, 7.644], [1.286, 8.006, 5.996], [10.161, 1.625, 10.62], [5.029, 1.176, 11.172], [4.82, 10.1, 6.031], [6.773, 6.34, 7.429], [8.381, 1.825, 12.584], [10.083, 7.835, 9.9], [9.26, 3.594, 5.945], [5.319, 1.043, 6.521], [2.68, 2.976, 9.292], [1.74, 7.654, 12.755], [5.18, 0.29, 12.477], [9.29, 6.03, 7.627], [9.034, 8.709, 5.917], [0.013, 8.662, 5.268], [8.076, 6.075, 6.545], [2.578, 8.879, 5.608], [1.52, 6.485, 5.519], [8.101, 0.973, 6.02], [7.005, 8.959, 14.737], [2.3, 3.602, 14.816], [9.202, 7.72, 11.284], [9.568, 8.916, 12.309], [3.565, 8.89, 8.037], [4.25, 2.17, 6.125], [6.017, 1.128, 13.617], [7.62, 7.712, 10.896], [6.503, 5.611, 24.647], [0.15, 1.805, 19.29], [3.791, 5.848, 24.747], [4.24, 9.417, 21.12], [3.651, 3.022, 15.608], [9.323, 7.346, 16.128], [0.168, 10.563, 21.416], [3.907, 1.946, 24.786], [7.815, 0.497, 24.789], [5.309, 9.209, 19.213], [-0.232, 7.41, 21.509], [9.192, 9.064, 21.091], [8.074, 3.094, 15.914], [6.572, 7.539, 23.96], [1.009, 3.804, 23.178], [4.869, 7.561, 25.18], [10.088, 3.729, 24.766], [7.868, 7.675, 20.462], [2.901, 9.686, 22.658], [0.659, 4.083, 19.29], [1.87, 3.628, 21.228], [1.195, 10.527, 19.542], [4.625, 3.89, 20.936], [5.946, 4.159, 17.39], [9.165, 9.319, 24.582], [1.92, 9.56, 14.914], [3.743, 5.814, 20.96], [7.931, 1.582, 22.427], [9.17, 1.871, 20.798], [7.631, 8.297, 25.353], [7.918, 6.421, 22.816], [8.781, 5.348, 24.34], [5.298, 2.195, 23.353], [3.335, 2.565, 20.077], [2.321, 2.355, 23.704], [4.501, 5.635, 22.932], [-0.061, 8.947, 19.331], [1.937, 5.261, 24.184], [2.586, 0.238, 24.946], [8.09, 9.252, 22.871], [5.993, 4.117, 23.198], [7.514, 5.497, 19.244], [5.619, 0.359, 21.311], [2.453, 3.218, 18.471], [9.864, 7.008, 24.826], [3.78, 9.175, 24.416], [6.286, 7.33, 19.335], [6.208, 3.889, 19.469], [4.238, 3.896, 25.261], [5.099, 0.256, 24.906], [7.626, 3.535, 24.245], [7.038, 4.44, 21.519], [2.842, 0.733, 20.578], [8.762, 5.736, 21.012], [3.956, 7.418, 15.85], [8.992, 2.04, 24.123], [2.292, 5.556, 19.421], [-0.187, 0.591, 24.734], [2.149, 6.787, 21.697], [8.05, 8.98, 16.379], [6.435, 0.355, 23.28], [1.13, 7.262, 19.771], [5.015, 2.153, 18.944], [2.484, 7.589, 24.642], [1.294, 0.459, 23.213], [7.355, 0.292, 17.242], [0.9, 7.066, 23.435], [5.405, 9.01, 23.013], [-0.078, 2.135, 22.635], [10.124, 5.286, 22.754], [0.442, 9.035, 23.549], [7.618, 2.495, 19.511], [0.167, 0.952, 13.097], [2.566, 8.838, 19.859], [6.872, 7.659, 17.475], [1.098, 7.402, 15.417], [2.537, 0.867, 15.809], [8.394, 10.31, 13.492], [4.47, 10.454, 16.053], [1.193, 2.476, 15.209], [8.37, 5.322, 17.032], [1.599, 9.82, 12.756], [6.584, 2.538, 11.636], [6.504, 0.571, 19.242], [1.895, 10.691, 17.673], [-0.305, 3.979, 17.551], [5.151, 8.505, 10.169], [10.154, 5.936, 19.377], [2.662, 3.624, 13.221], [9.312, 10.26, 15.397], [6.0, 2.144, 16.007], [10.235, 3.674, 12.262], [4.86, 8.883, 14.678], [3.543, 8.839, 17.644], [1.734, 7.347, 17.654], [9.704, 1.835, 16.695], [3.617, 5.124, 17.206], [4.902, 5.802, 19.138], [8.36, 10.584, 20.102], [4.885, 7.484, 21.038], [1.981, 5.094, 15.346], [9.609, 3.848, 20.641]]}, "run_times": ["melt and quench of 2 cells with the learned potential PET-MAD, 64 runs (174 atoms): 2,757 to 5,370 s each on 4 vCPUs (AMD EPYC, Intel Xeon).", "r²SCAN relaxation, 128 runs (174 atoms): 119 to 1,285 s each on 16 vCPUs (AMD EPYC, Intel Xeon).", "HSE06 single point, 3 runs (174 atoms): 583 to 1,109 s each on 16 vCPUs (AMD EPYC, Intel Xeon)."]}